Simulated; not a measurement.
{"series": "Exchange of hydroxide, oxide or water for L, with a charge of 0, to give Re(VII) with 2 × L, at a net charge of 0", "what_changes": "the ligand L", "about": "These values are gathered from the members' own records, and the series may have further members that aren't given here. A pair of members is compared in the methods that have both. The methods disagree on it if two put it in opposite orders, each by more than any stated margin, and it's otherwise too close to tell if one is within that margin. Signs are counted likewise. A percentage is null where the mean size is within the margin. Agreement between methods doesn't show that they're right.", "quantities": [{"quantity": "log₁₀ K of exchange, with no outer waters", "methods_and_checks": ["Single points in def2-TZVPD and SMD water, with any CCSD(T) in a local approximation (DLPNO) and near its basis limit, on B3LYP-D4's structures and vibrations of the lowest forms that a learned potential proposed, at 25 °C. Each species' form was chosen by ωB97M-V, allowing for outer waters, and so needn't be its lowest without them, or in another method. We found too few measured constants of this sort to check it. As a rough guide, this is the check of our binding constants. Against 553 binding constants that were measured, or follow from measured constants, ωB97M-V's values with no outer waters were 9.3 powers of ten off on average (185% of their mean size), with a mean error of +9.3.", "The local approximation can err more for a metal's oxo ions than for other species. On seven such reactions it was within 0.04 eV of canonical CCSD(T) for four, and off by 1.0, 2.2 and 2.3 powers of ten for the rest, the last being for HMnO₄'s pKa with no outer waters, which it puts at −2.0 against the canonical −4.3 (about 50% off)."], "members": [{"member": "fluoride, as HF", "note": "[ReO₃F(H₂O)₂] + HF ⇌ [ReO₂F₂(OH)(H₂O)] + H₂O.", "ωB97M-V": -1.7, "PBE0-D3(BJ)": -2.4, "r²SCAN-D4": -1.5, "LC-ωPBE-D3(BJ)": -1.1}, {"member": "peroxide, as H₂O₂", "note": "[ReO₂(O₂)(OH)(H₂O)] + H₂O₂ ⇌ [ReO₃(HO₂)(H₂O₂)(H₂O)]. Its record lists a doubt.", "ωB97M-V": -3.7, "PBE0-D3(BJ)": -3.5, "r²SCAN-D4": -2.6, "LC-ωPBE-D3(BJ)": -4.3, "CCSD(T)": -3.3}]}, {"quantity": "the product's shortest bond from the centre to that ligand, in Å", "methods_and_checks": ["B3LYP-D4 in C-PCM water, with no outer waters. Each species' form was chosen by ωB97M-V, allowing for outer waters, and so needn't be its lowest without them, or in another method."], "members": [{"member": "fluoride, as HF", "note": "In [ReO₂F₂(OH)(H₂O)].", "B3LYP-D4": 1.907}, {"member": "peroxide, as H₂O₂", "note": "In [ReO₃(HO₂)(H₂O₂)(H₂O)].", "B3LYP-D4": 2.015}]}]}